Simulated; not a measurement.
{"material": "amorphous SiO₂/largely crystalline HfO₂ with an oxide layer of 50% Dy and 50% Ta", "family": "dipole layers between amorphous silica and largely crystalline hafnia", "design": {"dopant": "Ta", "codopant": "Dy", "share": 50}, "added_cations_1e14_per_cm2": {"Dy": 3.63, "Ta": 3.63}, "method": "Learned potentials made this structure. NEP89 quenched the two films, and PET-MAD relaxed them, and then, with every mass set to 25 u, melted the middle of the stack at 5000 K, held it at 3200 K for 4.5 ps, cooled it to 1400 K in 9 ps and then to 100 K, and relaxed it. r²SCAN in our DFT code at 500 eV (PAW, Γ point, dipole correction) then relaxed it for up to 12 steps, towards 0.12 eV/Å. Atoms tagged 0 stayed where the potentials put them, and those tagged 2 moved as one body. The undoped stacks' and crystalline oxides' values were calculated beforehand in our DFT code, with the same PAW files. A threshold shift is the vacuum step of a blank, which is the same stack with a layer of HfO₂, less this stack's. The learned potential is poor for open 4f shells, so it melted Y in place of Dy, and only the DFT relaxation tells the two apart. There Dy is trivalent, with its 4f electrons held in the core, so their levels are left out of the gap.", "check_against_measurements": "This method missed its check: for six elements, differences between mean shifts were 0.32 V off, where 0.25 was allowed and predicting no change gives 0.44. That supports a large change's direction, and not its size. The other quantities are unchecked. Measured with Dy alone, in other stacks: about −0.25 V from a 1 nm cap, of which an unknown share reached the interface (Van Elshocht et al., Journal of Vacuum Science and Technology B 27, 209, 2009).", "limits": "There is no silicon channel, gate metal or fixed charge, and the layer was put at the interface by hand. The potentials have no explicit long-range electrostatics. PET-MAD's energies favour large dipoles more than r²SCAN's do, so it probably exaggerates differences between layers. The slab's free faces can set its gap. The melt's height is fixed by an assumed volume for each oxide, which the added thickness mostly repeats.", "note": "This is one small glass. Its step scatters from glass to glass by 0.6 to 1.2 V, depending on the layer, so only the mean of many is a prediction. A state's shares are as our DFT code divides it among the atoms, and another division would give other shares.", "caution": "Some of these results are doubtful; see the notes after them.", "zero_of_the_shifts": "The blank only adds HfO₂ to HfO₂, which should shift nothing, yet its vacuum step lies 0.26 ± 0.05 V from that of the stack with no layer, for an unknown cause. So the zero of these shifts is unsure by about that much, and those from the blank were mostly more negative than the measured ones. This layer's mean shift is negative from the blank and positive from the stack with no layer, so the calculation doesn't show which way it moves a threshold.", "threshold_shift_of_all_cells_V": {"mean": -0.116, "standard_error": 0.074, "cells": 128, "mean_from_the_stack_with_no_layer": 0.149}, "r2SCAN": {"vacuum_step_hafnia_less_silica_eV": -1.171, "slab_gap_eV": 4.149, "highest_filled_state_shares": {"Si": 0.0, "O": 0.94, "Hf": 0.05, "Ta": 0.0, "Dy": 0.0}, "lowest_empty_state_shares": {"Si": 0.01, "O": 0.35, "Hf": 0.08, "Ta": 0.51, "Dy": 0.04}, "threshold_shift_V": -0.338, "largest_force_left_eV_per_angstrom": 0.119, "dopants": {"Dy": {"effective_coordination_number": 5.59, "oxygen_bond_angstrom": 2.269, "share_of_its_oxygens_on_Si": 0.39, "share_of_its_oxygens_on_Hf": 0.39}, "Ta": {"effective_coordination_number": 4.51, "oxygen_bond_angstrom": 1.89, "share_of_its_oxygens_on_Si": 0.12, "share_of_its_oxygens_on_Hf": 0.59}}, "Si_O_Si_bridges": 44, "oxygens_on_one_Si": 8, "O_O_bonds": 0}, "structure_from_the_learned_potentials": {"cell_angstrom": [10.5, 10.5, 29.0], "elements": "Si O O O O O O Si O Si O O Si O Si Si O O O O O O O Si O Si Si Si O Si O O Si O Si O O O Si Si O O O O O O Si Si O O O O O O Si Si O O O O O Si Si O O O O Si O Si O Si O Hf Hf O Hf Hf Hf O O Hf Hf O O Hf Hf O Hf O O O O O O O Hf O Hf Hf O O O Hf O O O O O O Hf O O Hf O O O Hf O O O Hf O O O Hf O Hf O O O O O O O Hf Hf O Hf Hf O O O O O O O Ta O O O O Dy Ta O O O O O Dy Ta Dy O O O O Dy Ta", "tags": "000101010101000101100110101010011100000101101001111000110010110010111110122221212221221211212122211112212211221111111222222112211121212112212111111111111111111111111111", "positions_angstrom": [[4.192, 7.309, 6.129], [10.113, 2.678, 6.805], [5.676, 0.878, 5.007], [2.524, 4.764, 10.665], [7.445, 2.252, 6.513], [8.764, 6.155, 12.224], [2.158, 2.069, 6.284], [10.384, 5.854, 12.171], [2.629, 6.923, 5.902], [9.821, 3.124, 12.033], [1.363, 6.406, 8.23], [2.396, 7.354, 10.361], [7.486, 5.762, 8.464], [6.693, 7.176, 8.351], [5.198, 10.013, 5.826], [8.081, 0.326, 9.604], [8.448, 8.192, 6.263], [7.556, 5.314, 9.978], [0.062, 4.36, 12.809], [10.499, 6.681, 5.862], [5.989, 3.708, 5.139], [2.541, 2.286, 10.752], [0.09, 8.382, 9.794], [3.377, 1.341, 7.08], [4.98, 10.024, 12.528], [1.363, 6.176, 6.602], [3.448, 0.023, 12.744], [5.959, 2.256, 5.89], [3.992, 6.518, 12.21], [1.162, 3.162, 6.965], [6.44, 9.789, 6.848], [0.222, 9.471, 12.328], [0.955, 7.019, 9.683], [0.833, 0.323, 9.936], [8.837, 1.728, 7.11], [5.156, 6.067, 5.77], [8.263, 9.516, 8.666], [6.666, 4.734, 7.51], [5.213, 7.354, 8.967], [1.658, 3.493, 10.135], [4.788, 8.552, 5.223], [6.304, 5.24, 12.293], [4.611, 6.043, 9.703], [4.737, 2.256, 6.99], [6.641, 0.275, 10.405], [1.644, 3.34, 8.521], [6.424, 5.077, 5.916], [6.047, 9.502, 11.337], [2.918, 10.321, 11.223], [9.675, 4.317, 18.092], [9.053, 10.424, 10.84], [8.926, 6.031, 7.78], [8.643, 1.626, 8.718], [3.774, 10.405, 6.496], [4.996, 5.65, 13.128], [7.723, 5.096, 11.567], [4.245, 7.67, 7.727], [7.83, 5.786, 5.415], [5.401, 8.487, 10.203], [1.404, 4.589, 6.279], [8.275, 3.591, 11.738], [0.028, 9.694, 10.747], [8.938, 6.659, 6.27], [8.978, 0.225, 6.498], [2.796, 9.697, 14.022], [2.813, 1.052, 8.577], [0.157, 5.904, 10.539], [2.34, 0.84, 10.091], [0.146, 3.162, 10.614], [3.373, 6.131, 10.76], [5.463, 6.444, 14.476], [8.029, 9.513, 7.055], [5.816, 7.078, 18.791], [9.677, 1.482, 23.566], [4.43, 9.316, 22.465], [0.931, 7.877, 23.989], [6.178, 1.481, 23.567], [0.799, 4.529, 16.58], [9.677, 6.732, 23.565], [4.387, 4.775, 20.231], [2.679, 8.199, 22.173], [7.927, 9.319, 22.468], [2.679, 6.729, 23.562], [6.322, 9.624, 18.37], [0.925, 5.436, 23.932], [0.928, 4.065, 22.464], [9.739, 5.511, 19.795], [7.923, 5.438, 23.938], [2.663, 0.62, 19.956], [1.03, 9.523, 20.265], [7.929, 2.631, 23.992], [4.494, 9.486, 20.311], [6.179, 2.951, 22.177], [1.691, 1.18, 16.617], [7.93, 7.88, 23.993], [4.428, 7.877, 23.991], [7.927, 4.068, 22.466], [6.293, 1.648, 18.011], [7.902, 8.294, 18.705], [6.14, 0.522, 19.866], [7.922, 9.537, 20.356], [2.678, 2.949, 22.171], [4.426, 2.628, 23.991], [4.518, 8.544, 18.492], [7.924, 0.189, 23.941], [9.666, 0.23, 21.981], [4.151, 4.287, 13.408], [5.407, 3.335, 15.369], [0.931, 2.627, 23.99], [2.674, 0.225, 21.98], [2.492, 5.511, 19.77], [2.933, 7.325, 18.804], [10.322, 3.02, 15.637], [2.926, 10.096, 16.173], [9.62, 7.118, 17.855], [2.362, 3.719, 15.46], [0.872, 6.813, 12.927], [0.929, 9.315, 22.464], [9.677, 8.203, 22.177], [6.174, 0.228, 21.981], [0.925, 0.186, 23.934], [4.428, 4.066, 22.464], [2.675, 5.474, 21.979], [7.957, 1.601, 19.966], [0.751, 6.836, 19.823], [6.179, 6.729, 23.565], [6.172, 5.478, 21.979], [6.272, 5.48, 19.866], [0.933, 1.538, 19.78], [2.841, 9.937, 18.267], [4.429, 0.186, 23.936], [2.083, 4.757, 18.001], [6.179, 8.202, 22.177], [4.56, 8.903, 16.383], [9.666, 5.478, 21.98], [8.041, 3.012, 18.45], [9.737, 0.468, 19.838], [9.678, 2.953, 22.177], [2.678, 1.48, 23.564], [1.005, 8.37, 18.538], [4.428, 5.435, 23.935], [8.05, 6.745, 19.958], [7.987, 4.217, 20.271], [0.883, 4.377, 20.407], [9.383, 1.46, 17.888], [7.13, 8.995, 12.446], [1.432, 8.762, 16.433], [10.402, 1.332, 16.279], [7.647, 2.903, 16.298], [8.404, 5.394, 15.345], [0.468, 6.285, 15.713], [10.105, 0.037, 15.009], [6.484, 5.108, 16.107], [6.247, 1.664, 16.153], [6.986, 0.241, 15.14], [4.402, 1.553, 19.926], [9.688, 9.466, 18.456], [9.071, 8.221, 14.576], [4.281, 1.25, 15.732], [0.868, 8.44, 14.194], [9.149, 6.942, 15.934], [8.813, 10.396, 13.211], [6.578, 4.469, 18.157], [9.726, 1.764, 12.819], [3.313, 1.568, 13.246], [7.332, 7.572, 16.58], [6.257, 8.591, 14.868], [3.684, 2.881, 14.57]]}, "structure_after_r2SCAN": {"cell_angstrom": [10.5, 10.5, 29.0], "elements": "Si O O O O O O Si O Si O O Si O Si Si O O O O O O O Si O Si Si Si O Si O O Si O Si O O O Si Si O O O O O O Si Si O O O O O O Si Si O O O O O Si Si O O O O Si O Si O Si O Hf Hf O Hf Hf Hf O O Hf Hf O O Hf Hf O Hf O O O O O O O Hf O Hf Hf O O O Hf O O O O O O Hf O O Hf O O O Hf O O O Hf O O O Hf O Hf O O O O O O O Hf Hf O Hf Hf O O O O O O O Ta O O O O Dy Ta O O O O O Dy Ta Dy O O O O Dy Ta", "tags": "000101010101000101100110101010011100000101101001111000110010110010111110122221212221221211212122211112212211221111111222222112211121212112212111111111111111111111111111", "positions_angstrom": [[4.192, 7.309, 6.129], [10.113, 2.678, 6.805], [5.676, 0.878, 5.007], [2.543, 4.698, 10.667], [7.445, 2.252, 6.513], [8.818, 6.093, 12.182], [2.158, 2.069, 6.284], [10.429, 5.766, 12.114], [2.629, 6.923, 5.902], [9.842, 3.048, 12.033], [1.363, 6.406, 8.23], [2.382, 7.298, 10.381], [7.486, 5.762, 8.464], [6.693, 7.176, 8.351], [5.198, 10.013, 5.826], [8.136, 0.324, 9.605], [8.448, 8.192, 6.263], [7.643, 5.234, 9.927], [0.102, 4.289, 12.774], [10.499, 6.681, 5.862], [5.989, 3.708, 5.139], [2.528, 2.221, 10.764], [0.049, 8.291, 9.756], [3.377, 1.341, 7.08], [5.155, 10.02, 12.467], [1.363, 6.176, 6.602], [3.603, -0.082, 12.631], [5.959, 2.256, 5.89], [3.991, 6.423, 12.233], [1.162, 3.162, 6.965], [6.44, 9.789, 6.848], [0.355, 9.393, 12.242], [0.95, 6.954, 9.683], [0.91, 0.208, 9.874], [8.837, 1.728, 7.11], [5.156, 6.067, 5.77], [8.263, 9.516, 8.666], [6.666, 4.734, 7.51], [5.213, 7.354, 8.967], [1.657, 3.436, 10.137], [4.788, 8.552, 5.223], [6.341, 5.251, 12.118], [4.608, 6.044, 9.704], [4.737, 2.256, 6.99], [6.718, 0.264, 10.417], [1.644, 3.34, 8.521], [6.424, 5.077, 5.916], [6.168, 9.447, 11.291], [3.063, 10.24, 11.119], [10.077, 4.135, 17.845], [9.139, 10.399, 10.808], [8.926, 6.031, 7.78], [8.643, 1.626, 8.718], [3.774, 10.405, 6.496], [5.079, 5.542, 13.044], [7.787, 5.037, 11.508], [4.245, 7.67, 7.727], [7.83, 5.786, 5.415], [5.43, 8.482, 10.182], [1.404, 4.589, 6.279], [8.298, 3.529, 11.737], [0.08, 9.612, 10.683], [8.938, 6.659, 6.27], [8.978, 0.225, 6.498], [3.013, 9.514, 13.862], [2.813, 1.052, 8.577], [0.168, 5.789, 10.476], [2.385, 0.784, 10.08], [0.15, 3.064, 10.606], [3.37, 6.077, 10.767], [5.639, 6.26, 14.394], [8.029, 9.513, 7.055], [6.256, 6.939, 18.679], [10.13, 1.284, 23.318], [4.882, 9.117, 22.217], [1.383, 7.678, 23.742], [6.631, 1.282, 23.319], [1.15, 4.397, 16.381], [10.13, 6.533, 23.317], [4.825, 4.585, 19.981], [3.132, 8.001, 21.925], [8.38, 9.12, 22.221], [3.131, 6.53, 23.314], [6.761, 9.445, 18.111], [1.378, 5.238, 23.684], [1.381, 3.867, 22.216], [10.17, 5.312, 19.565], [8.376, 5.24, 23.691], [3.109, 0.434, 19.722], [1.483, 9.335, 20.03], [8.382, 2.432, 23.744], [4.933, 9.31, 20.067], [6.631, 2.753, 21.929], [2.092, 0.992, 16.363], [8.382, 7.682, 23.745], [4.88, 7.679, 23.743], [8.379, 3.87, 22.219], [6.685, 1.479, 17.784], [8.301, 8.069, 18.522], [6.572, 0.332, 19.625], [8.357, 9.338, 20.119], [3.131, 2.75, 21.924], [4.879, 2.429, 23.743], [4.95, 8.364, 18.256], [8.376, -0.009, 23.693], [10.119, 0.031, 21.734], [4.361, 4.107, 13.264], [5.801, 3.095, 15.106], [1.383, 2.429, 23.742], [3.126, 0.026, 21.732], [2.927, 5.337, 19.528], [3.376, 7.139, 18.569], [10.754, 2.86, 15.398], [3.316, 9.894, 15.966], [9.941, 6.915, 17.648], [2.763, 3.568, 15.389], [0.954, 6.729, 12.794], [1.381, 9.117, 22.216], [10.13, 8.005, 21.929], [6.626, 0.03, 21.733], [1.378, -0.012, 23.686], [4.881, 3.868, 22.216], [3.127, 5.276, 21.732], [8.384, 1.397, 19.713], [1.169, 6.647, 19.567], [6.631, 6.53, 23.318], [6.625, 5.279, 21.731], [6.709, 5.278, 19.632], [1.376, 1.341, 19.538], [3.28, 9.756, 18.035], [4.881, -0.012, 23.689], [2.469, 4.62, 17.768], [6.632, 8.004, 21.93], [4.952, 8.706, 16.16], [10.118, 5.28, 21.732], [8.449, 2.816, 18.198], [10.179, 0.278, 19.595], [10.13, 2.755, 21.929], [3.131, 1.281, 23.316], [1.434, 8.19, 18.316], [4.88, 5.237, 23.688], [8.484, 6.536, 19.781], [8.424, 4.002, 20.016], [1.323, 4.193, 20.16], [9.838, 1.302, 17.672], [7.257, 8.852, 12.348], [1.816, 8.578, 16.248], [10.803, 1.174, 16.042], [8.055, 2.679, 16.046], [8.764, 5.175, 15.095], [0.794, 6.154, 15.52], [10.435, -0.159, 14.825], [6.842, 4.88, 15.848], [6.629, 1.458, 15.929], [7.342, 0.017, 14.928], [4.842, 1.371, 19.694], [10.12, 9.276, 18.227], [9.247, 8.083, 14.459], [4.666, 1.032, 15.524], [1.089, 8.347, 14.072], [9.448, 6.729, 15.742], [8.963, 10.269, 13.159], [6.999, 4.298, 17.901], [9.73, 1.703, 12.836], [3.383, 1.434, 13.164], [7.615, 7.235, 16.406], [6.632, 8.334, 14.697], [3.995, 2.688, 14.439]]}, "notes_on_the_results": {"known_limit": "Where our DFT code holds a lanthanide's 4f shell in the core, it uses pslibrary's PAW files with an added f projector. That projector was set by agreement with VASP, so a repeat in VASP isn't wholly independent. "}, "run_times": ["melt and quench of 2 cells with the learned potential PET-MAD, 64 runs (168 atoms): 2,017 to 6,355 s each on 4 vCPUs (AMD EPYC, Intel Xeon).", "r²SCAN relaxation in our DFT code, 128 runs (168 atoms): 111 to 1,017 s each on 16 vCPUs (AMD EPYC, Intel Xeon).", "HSE06 single point in our DFT code, 4 runs (168 atoms): 610 to 1,222 s each on 16 vCPUs (AMD EPYC, Intel Xeon)."]}